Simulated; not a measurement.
{"material": "TiN(001) on KBr(001) (rock salt structure)", "family": "metal films on oxides and halides", "design": {"metal": "TiN(001)", "substrate": "KBr(001)"}, "interface": "TiN(001) on KBr(001) (rock salt structure)", "metal_structure": "rock salt", "model": "A clean film on a clean face, at 0 K. It is strained to a common cell with at least six of its atoms to a layer, and never to a smaller one or a multiple of that, even where the two lattices match, so it usually meets the face at many different sites. The work of adhesion is the work to part them, or twice the metal's surface energy if that is less. The contact angle follows from it by the Young–Dupré equation.", "method": "r²SCAN+rVV10 with PAW, in the DFT code. The learned potential PET-MAD searched for the face's reconstruction and the film's placing, and DFT relaxed the lowest that it found, with the ceramic's lower half held and the film's outer layers rigid. There is no dipole correction. Each material's crystal, the ceramic's surface energy and the metal's were calculated once beforehand, and aren't among this design's timed runs. The crystals are from the DFT code, and a surface energy whose method isn't given above is from the DFT code.", "check_against_measurements": {"summary": "The work of adhesion was compared with published wetting, mostly read at second hand (Harding 1970, Ogino 1973, Li 1992, Gladkikh 2015, and others). Nearly all is of liquid drops, whose works were divided by 0.78, the median ratio of the liquids' measured tensions to the calculated surface energies. On 46 pairs, changes were 0.73 J/m² off, against 0.84 for predicting none, but changes of substrate alone were no better than predicting none, and Fe, Co and Ni on silica came out about 1 J/m² too low. So the least change is supported only for a change of metal. A single contact angle, fitted to all pairs, does better, at 0.60. Pairs that reacted in the laboratory were left out, though some are allowed here, such as Ti on MgO. The angle was not scored, and the height and the barrier are unchecked. Three pairs that were found later, on Y₂O₃ and BaTiO₃, were missed by 0.4 to 0.6 J/m², and leave those figures nearly as they are. Only 16 of the listed crystals were compared, so the rest are unchecked, as are films of Sb, Bi and compounds.", "properties": {"work of adhesion": {"bar": "missed, with an error in a change of 0.73 J/m² where at most 0.45 was allowed, and 73% of signs right where 80% were needed", "least_change_taken_as_resolved": "0.8 J/m²"}}, "failed": {"a work of adhesion's change between two substrates": "an error in a change of 0.68 J/m², against a bar of 0.45 and 0.60 for predicting no change"}}, "warnings": ["The film is perfectly ordered, and none of its elements is let gather at a face. Its contact angle is only formal."], "work_of_adhesion_J_per_m2": 0.35, "work_to_part_J_per_m2": 0.35, "work_to_part_before_sides_relax_J_per_m2": 0.38, "work_to_part_by_PET_MAD_J_per_m2": 0.16, "given_back_as_sides_relax_J_per_m2": {"film": 0.03, "ceramic": 0.01}, "contact_angle_degrees": 144, "metal_surface_energy_J_per_m2": 1.78, "ceramic_surface_energy_mean_of_both_faces_J_per_m2": 0.19, "first_layer_above_highest_ceramic_atom_angstrom": 3.11, "first_layer_to_nearest_ceramic_atom": {"N–Br": {"least_angstrom": 3.34, "mean_angstrom": 3.61, "film_atoms": 5, "film_atoms_near_the_least": 3, "near_means_within_angstrom": 0.35}, "N–K": {"least_angstrom": 3.31, "mean_angstrom": 3.67, "film_atoms": 5, "film_atoms_near_the_least": 4, "near_means_within_angstrom": 0.35}, "Ti–Br": {"least_angstrom": 3.13, "mean_angstrom": 3.82, "film_atoms": 5, "film_atoms_near_the_least": 1, "near_means_within_angstrom": 0.35}, "Ti–K": {"least_angstrom": 3.55, "mean_angstrom": 3.82, "film_atoms": 5, "film_atoms_near_the_least": 4, "near_means_within_angstrom": 0.35}}, "in_the_top_angstrom_of_a_cell_of_the_bare_face": "1 Br and 1 K", "area_angstrom2": 42.7, "film_principal_strains": [-0.0215, -0.0215], "angle_as_laid_between_film_shortest_in_plane_bond_and_face_shortest_repeat_degrees": 26.6, "k_mesh": [4, 4, 1], "electron_barrier_with_HSE06_edges_eV": 1.36, "ceramic_HSE06_gap_on_its_mesh_eV": 5.69, "barrier_range_over_the_middle_atoms_eV": 0.17, "barrier_definition": "The bulk's HSE06 conduction edge, lined up on the electrostatic potential at the slab's middle atoms, less the slab's r²SCAN+rVV10 Fermi level. The range is the span of those atoms' line-ups. That span is between single sites of a thin, relaxed slab, and isn't the mean's error. In 173 test designs the innermost atoms alone moved the mean by at most about 0.25 eV.", "crystals": ["KBr is indexed in Fm-3m, with a = 6.537 Å, as DFT relaxed it. It started from the Crystallography Open Database's entry 9008650, which PET-MAD relaxed first."], "structure_relaxed_by_PET_MAD": {"cell_angstrom": [[4.622, 4.622, 0.0], [-4.622, 4.622, 0.0], [0.0, 0.0, 27.293]], "elements": ["Br", "Br", "K", "K", "Br", "Br", "K", "K", "Br", "Br", "K", "K", "Ti", "Ti", "Ti", "Ti", "Ti", "N", "N", "N", "N", "N", "Ti", "Ti", "Ti", "Ti", "Ti", "N", "N", "N", "N", "N", "Ti", "Ti", "Ti", "Ti", "Ti", "N", "N", "N", "N", "N", "Ti", "Ti", "Ti", "Ti", "Ti", "N", "N", "N", "N", "N"], "positions_angstrom": [[-2.311, 6.929, 5.5], [2.312, 6.929, 5.5], [0.002, 9.239, 5.517], [0.002, 4.617, 5.517], [0.0, 0.0, 8.8], [-0.0, 4.622, 8.8], [2.311, 2.311, 8.8], [-2.311, 2.311, 8.8], [2.442, 2.284, 12.026], [2.257, 6.908, 12.314], [-4.57, 4.649, 12.043], [0.024, 4.538, 12.021], [0.077, 10.725, 15.546], [-0.857, 7.945, 15.526], [2.847, 9.806, 15.526], [-2.693, 11.647, 15.427], [1.001, 13.492, 15.556], [0.994, 8.887, 15.292], [0.068, 6.095, 15.31], [-0.832, 12.578, 15.322], [-1.77, 9.786, 15.332], [1.918, 11.652, 15.38], [1.925, 11.646, 17.571], [1.005, 8.862, 17.534], [0.084, 6.109, 17.539], [-0.864, 12.568, 17.547], [-1.778, 9.809, 17.546], [0.077, 10.719, 17.543], [-0.849, 7.952, 17.534], [2.852, 9.799, 17.536], [-2.698, 11.646, 17.508], [0.996, 13.495, 17.546], [0.076, 10.724, 19.681], [-0.848, 7.95, 19.681], [2.85, 9.799, 19.681], [-2.697, 11.648, 19.681], [1.001, 13.497, 19.681], [1.001, 8.875, 19.681], [0.076, 6.102, 19.681], [-0.848, 12.572, 19.681], [-1.773, 9.799, 19.681], [1.925, 11.648, 19.681], [1.925, 11.648, 21.793], [1.001, 8.875, 21.793], [0.076, 6.102, 21.793], [-0.848, 12.572, 21.793], [-1.773, 9.799, 21.793], [0.076, 10.724, 21.793], [-0.848, 7.95, 21.793], [2.85, 9.799, 21.793], [-2.697, 11.648, 21.793], [1.001, 13.497, 21.793]]}, "structure_relaxed_by_DFT": {"cell_angstrom": [[4.622, 4.622, 0.0], [-4.622, 4.622, 0.0], [0.0, 0.0, 27.293]], "elements": ["Br", "Br", "K", "K", "Br", "Br", "K", "K", "Br", "Br", "K", "K", "Ti", "Ti", "Ti", "Ti", "Ti", "N", "N", "N", "N", "N", "Ti", "Ti", "Ti", "Ti", "Ti", "N", "N", "N", "N", "N", "Ti", "Ti", "Ti", "Ti", "Ti", "N", "N", "N", "N", "N", "Ti", "Ti", "Ti", "Ti", "Ti", "N", "N", "N", "N", "N"], "positions_angstrom": [[-2.311, 6.929, 5.5], [2.312, 6.929, 5.5], [0.002, 9.239, 5.517], [0.002, 4.617, 5.517], [0.0, 0.0, 8.8], [0.0, 4.622, 8.8], [2.311, 2.311, 8.8], [-2.311, 2.311, 8.8], [2.319, 2.331, 11.997], [2.233, 6.938, 12.201], [-4.629, 4.646, 12.068], [-0.054, 4.621, 12.06], [0.093, 10.727, 15.417], [-0.838, 7.935, 15.404], [2.858, 9.8, 15.401], [-2.676, 11.643, 15.314], [1.027, 13.49, 15.426], [1.01, 8.881, 15.191], [0.085, 6.089, 15.209], [-0.817, 12.574, 15.225], [-1.752, 9.783, 15.234], [1.938, 11.646, 15.312], [1.943, 11.641, 17.446], [1.019, 8.859, 17.403], [0.102, 6.101, 17.41], [-0.844, 12.568, 17.416], [-1.757, 9.804, 17.419], [0.093, 10.718, 17.426], [-0.832, 7.947, 17.421], [2.867, 9.795, 17.42], [-2.681, 11.643, 17.399], [1.016, 13.492, 17.429], [0.092, 10.719, 19.566], [-0.832, 7.946, 19.566], [2.866, 9.794, 19.566], [-2.681, 11.643, 19.566], [1.017, 13.492, 19.566], [1.017, 8.87, 19.566], [0.092, 6.097, 19.566], [-0.832, 12.568, 19.566], [-1.756, 9.794, 19.566], [1.941, 11.643, 19.566], [1.941, 11.643, 21.679], [1.017, 8.87, 21.679], [0.092, 6.097, 21.679], [-0.832, 12.568, 21.679], [-1.756, 9.794, 21.679], [0.092, 10.719, 21.679], [-0.832, 7.946, 21.679], [2.866, 9.794, 21.679], [-2.681, 11.643, 21.679], [1.017, 13.492, 21.679]]}, "run_times": ["search of a film's placings with PET-MAD (52 atoms): 31 s on 16 vCPUs (AMD EPYC).", "r²SCAN+rVV10 relaxation of a slab, 5 runs (12 to 52 atoms): 14 to 47 s each on 16 vCPUs (AMD EPYC).", "r²SCAN+rVV10 relaxation of a joined cell (52 atoms): 379 s on 16 vCPUs (Intel Xeon).", "r²SCAN+rVV10 relaxation of a bare slab, 2 runs (12 atoms): 37 to 42 s each on 16 vCPUs (Intel Xeon).", "r²SCAN+rVV10 relaxation of a bare film in the DFT code, 2 runs (40 atoms): 86 to 375 s each on 16 vCPUs (Intel Xeon).", "r²SCAN+rVV10 single point of a crystal (2 atoms): 6 s on 16 vCPUs (Intel Xeon).", "HSE06 single point of a crystal (2 atoms): 10 s on 16 vCPUs (Intel Xeon).", "r²SCAN+rVV10 single point of a joined cell (52 atoms): 44 s on 16 vCPUs (Intel Xeon)."]}